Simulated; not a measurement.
{"formula": "Sr2PoO4", "space_group": "Pbam", "property": "effective masses", "method": {"name": "r²SCAN without spin–orbit coupling or phonons, as the bare bands' conductivity masses, averaged over each edge's carriers at 300 K", "program": "The DFT code and BoltzTraP2 26.3.1", "known_error": "Without spin–orbit coupling, masses in compounds of Tl, Pb, Bi, Po or At can be far off, and in our tests on two lead chalcogenides were about four times the measured ones or more."}, "notes": ["A carrier's mass is the harmonic mean over directions.", "The distance to the next band is the least at one k-point, among the states within 0.1 eV of the edge.", "Spin–orbit coupling on its heavy atoms can change the masses markedly.", "Coordinates of k are in the reciprocal axes of the conventional cell.", "The remaining notes are on the crystal's structure and ground state.", "Rough estimates, from structures that learned potentials relaxed, put some other structures of this formula higher, and DFT didn't calculate them.", "Nearly all the compounds of Po from which the hull is built are copies of like elements' compounds, so a missing competing phase is likelier than usual.", "Without spin–orbit coupling, the gap in r²SCAN of a compound of Pb, Bi or Po can be far wider than the real one, as it is in PbTe and Bi₂Te₃.", "With spin–orbit coupling a gap in r²SCAN is usually too narrow, so it needn't be nearer the real one than the gap without."], "structure": {"cell": {"a": 6.177, "b": 10.425, "c": 3.543}, "sites": [["Sr", "4g", 0.0699, 0.3193, 0], ["Po", "2b", 0, 0, 0.5], ["O", "4g", 0.231, 0.0456, 0], ["O", "4h", 0.1397, 0.8035, 0.5]], "relaxed_in": "r²SCAN", "starting_structure": "a guess, made by putting other elements into another crystal's structure, with its cell estimated from like compounds, by learned potentials and a fit to DFT's volumes"}, "values": {"electron_mass_mₑ": 0.66, "electron_masses_by_direction_mₑ": {"along c": 0.27, "along a": 1.6, "along b": 10}, "electron_density_of_states_mass_mₑ": 2.2, "effective_density_of_conduction_states_at_300_K_per_cm3": 8e+19, "conduction_bottom_at": "zone-boundary point k = (0.5, 0.5, 0)", "distance_to_the_next_conduction_band_eV": 0.0, "hole_mass_mₑ": 2.1, "hole_masses_by_direction_mₑ": {"along b": 1.1, "along a": 3.6, "along c": 4.6}, "hole_density_of_states_mass_mₑ": 4.8, "effective_density_of_valence_states_at_300_K_per_cm3": 2.7e+20, "valence_top_at": "near k = (0.2, 0, 0.5)", "distance_to_the_next_valence_band_eV": 0.16}, "ground_state": {"method": "r²SCAN", "program": "dft", "energy_above_hull_meV_per_atom": 0, "magnetic_order": "none"}, "notes_on_the_results": {"notes": ["Two bands meet at the conduction bottom, to within 5 meV."]}, "run_times": {"this_property": ["r²SCAN single point with band energies, 2 runs (14 atoms, 48 k-points): 12 s (bands at 1 k-point) and 24 s (bands at 54 k-points) on 4 vCPUs (Intel Xeon).", "r²SCAN single point with band energies, 5 runs (14 atoms, 48 k-points): from 22 s (bands at 254 k-points) to 47 s (bands at 320 k-points) on 16 vCPUs (Intel Xeon), summing to 2.6 min.", "BoltzTraP2, band interpolation and Boltzmann transport (14 atoms, 4 bands, 797 irreducible k-points): 21 s on 4 vCPUs (Intel Xeon).", "Together these used 45 vCPU-minutes."]}}